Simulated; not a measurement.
{"formula": "Sr2GeO4", "space_group": "Ama2", "property": "band gap under pressure", "method": {"name": "r²SCAN, from cells of slightly less and more volume with the shape and atoms relaxed, at 0 K", "program": "dft", "known_error": "In our tests of r²SCAN on nine mostly stiff crystals without moments, the gap's dE/d ln V was on average 1.0 eV from the measured one and its dE/dP 7 meV per GPa, though a soft crystal's error per GPa can be many times that."}, "notes": ["The remaining notes are on the crystal's structure and ground state.", "The gap in r²SCAN is typically 20 to 30% too narrow, by our tests."], "values": {"gap_slope_with_pressure_meV_per_GPa": 37.8, "gap_slope_with_log_volume_eV": -2.84, "least_direct_gap_slope_with_log_volume_eV": -2.84, "hydrostatic_bulk_modulus_GPa": 75.3}, "structure": {"cell": {"a": 7.916, "b": 9.329, "c": 5.881}, "sites": [["Sr", "4a", 0, 0, 0], ["Sr", "4b", 0.25, 0.1704, 0.4978], ["Ge", "4b", 0.25, 0.3047, 0.0073], ["O", "4b", 0.25, 0.1306, 0.8932], ["O", "4b", 0.25, 0.4311, 0.7821], ["O", "8c", 0.0717, 0.3143, 0.1867]], "relaxed_in": "r²SCAN", "starting_structure": "a calculated one from the Open Quantum Materials Database"}, "ground_state": {"method": "r²SCAN", "program": "dft", "energy_above_hull_meV_per_atom": 58, "band_gap_eV": 3.97, "magnetic_order": "none"}, "notes_on_the_results": {"notes": ["With 2% less and more volume (steps of 0.02 in ln V), and the shape and atoms relaxed, the pressure changes by +1.57 and −1.44 GPa, which is a bulk modulus of 75.3 GPa. Each 1% of volume changes a by 0.29%, b by 0.59% and c by 0.12%.", "The r²SCAN gap changes by +58 meV when squeezed and by −55 meV when stretched, so dE/d ln V is −2.84 eV and dE/dP is 37.8 meV per GPa.", "The gap stays direct, so the least direct gap has nearly the same slope.", "The remaining notes are on the crystal's structure and ground state.", "The crystal lies 58 meV per atom above another structure of this formula, one from the Materials Project in space group Pna2_1."]}, "run_times": {"this_property": ["r²SCAN relaxation in a fixed cell, 8 runs (14 atoms, 180 k-points): from 11 s (2 steps) to 24 s (5 steps) on 16 vCPUs (AMD EPYC), summing to 2.0 min.", "r²SCAN single point with band energies, 3 runs (14 atoms, 48 k-points, bands at 39 k-points): 22 to 23 s each on 4 vCPUs (AMD EPYC), summing to 68 s.", "Together these used 37 vCPU-minutes."]}}